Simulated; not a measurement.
{"formula": "RbZnNiCl6", "space_group": "C2", "property": "refractive index and optical absorption", "method": {"name": "r²SCAN+U+rVV10 by independent particles, moved to HSE06's gap, without excitons, local fields, phonons or spin–orbit coupling", "program": "dft", "known_error": "We have no test on magnets, and in our tests on 54 other crystals with direct gaps over 1.2 eV, it missed the refractive index measured below the gap by 3% on average."}, "notes": ["HSE06 can hold up moments and open a false gap in a compound that is really a metal, as many with one d electron or a mixed valence are.", "The onsets share the error of HSE06's gap. In our tests on 44 magnetic insulators of 3d metals, HSE06 missed the measured gap, mostly an edge of absorption, by 0.7 eV on average, and was usually too wide.", "The remaining notes are on the crystal's structure and ground state.", "In our tests on five chlorides and bromides, the gap in r²SCAN with a U was up to 1.5 eV too narrow.", "r²SCAN+U+rVV10 can choose the wrong magnetic order, or give one to a crystal that really has none."], "caution": "Some of these results are doubtful; see the notes after them.", "structure": {"cell": {"a": 6.37, "b": 10.29, "c": 7.334, "beta": 93.06}, "sites": [["Rb", "2a", 0, 0, 0], ["Zn", "2b", 0, 0.3251, 0.5], ["Ni", "2b", 0, 0.6736, 0.5], ["Cl", "4c", 0.1362, 0.5143, 0.6797], ["Cl", "4c", 0.1756, 0.8216, 0.6774], ["Cl", "4c", 0.1963, 0.1881, 0.6991]], "relaxed_in": "r²SCAN+U+rVV10 (U = 2.4 eV on Ni)", "starting_structure": "a calculated one from the Alexandria database"}, "values": {"refractive_index_at_long_wavelengths": 2.04, "electronic_permittivity": 4.19, "refractive_index_at_589_nm": 1.89, "refractive_index_at_589_nm_by_polarisation": {"at 24° from a": 1.58, "at 21° from c": 1.77, "along b": 2.31}, "birefringence_at_long_wavelengths": 0.528, "birefringence_at_589_nm": 0.727, "abbe_number": null, "onset_of_direct_absorption_at_1_per_μm_eV": 1.5, "onset_above_band_gap_eV": 0.0, "onset_of_direct_absorption_at_10_per_μm_eV": 1.71, "direct_absorption_at_589_nm_per_μm": 14, "efficiency_of_an_ideal_solar_cell_0.5_μm_thick_by_direct_absorption_percent": 31.9}, "ground_state": {"method": "r²SCAN+U+rVV10", "program": "dft", "energy_above_hull_meV_per_atom": 112, "magnetic_order": "antiferromagnetic"}, "notes_on_the_results": {"notes": ["Every transition is moved up by 0.97 eV, which makes the least direct gap 1.50 eV, as in HSE06. That is also its band gap.", "The transition across r²SCAN+U+rVV10's least direct gap is forbidden or nearly so: its Kane energy 2|p|²/m is under 0.01 eV. No transition at that point up to 3.0 eV higher has a mean Kane energy of 1 eV.", "Some polarisation reaches 1 per μm at 1.50 eV, and at 1.58 eV all of them do, a spread of 0.08 eV. The first polarisation lies at 3° from a and the last at 19° from c, 77° apart.", "Up to 8 eV, the mean ε₂, smoothed by 0.1 eV, has 5 peaks, of which the lowest in energy and the most prominent are 4.3 at 1.9 eV, 1.6 at 2.8 eV, 3.2 at 4.1 eV and 1.2 at 6.0 eV.", "Light of 589 nm lies above the direct gap, so the index there is the real part of a complex one, which we haven't tested and which can change fast with the wavelength. The mean index doesn't rise from 656 nm to 486, where it is 2.34 and 1.81, so it has no Abbe number.", "The mean indices, the absorption, its onsets and the efficiency are from n and k averaged over the three principal polarisations, whose permittivities are the eigenvalues of the complex tensor. The electronic permittivity is the mean of those eigenvalues in the static limit, and so needn't be the mean index squared. At 589 nm the three polarisations have indices of 1.60, 1.76 and 2.31, and coefficients 4πk/λ of 11, 1.7 and 28 per μm. The principal polarisations aren't all linear here, so their indices differ from those of linear ones, which give the birefringence. The onsets that are given for single polarisations are for linear ones, which needn't be these. Where the polarisations differ much, a real film or powder can be far from their mean, depending on its grains' size and orientation.", "Sunlight (AM1.5G) offers 29.1 mA/cm² above the band gap of 1.50 eV, of which a film 500 nm thick on a mirror, with no reflection at its front, absorbs 29.0. With only the radiative loss of a perfect absorber with that gap, a film's efficiency would be 31.9%. That is as uncertain as the absorption near the edge.", "The shift exceeds the gap that it corrects, so the strength of the absorption near the edge is uncertain. Where that absorption is strong, the index is uncertain too, even at long wavelengths. In a magnet one shift for all transitions is crude, and those within an ion's own shell, which colour many such crystals, are missing."]}, "run_times": {"this_property": ["HSE06 single point with band energies (18 atoms, 24 k-points, bands at 6 k-points, spin-polarised): 1.9 min on 32 vCPUs (Intel Xeon).", "r²SCAN+U+rVV10 single point with independent-particle optics (18 atoms, 96 k-points, 178 bands, k·p interpolation between the k-points, spin-polarised): 2.8 min on 16 vCPUs (Intel Xeon).", "r²SCAN+U+rVV10 single point with independent-particle optics (18 atoms, 96 k-points, 1 k-point for the optics, 38 empty bands, spin-polarised): 48 s on 16 vCPUs (AMD EPYC).", "Together these used 2.0 vCPU-hours."]}}